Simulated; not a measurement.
{"what": "Decomposition of Br2 in the gas", "formula": "Br2", "about": "The first step by which one uncharged molecule falls into two, in the gas, which competes with atomic layer deposition. Routes of several steps, chains of radicals, reactions between molecules and those on surfaces weren't searched, and any of them can be far faster. The molecule is a precursor, a co-reactant or a possible by-product of a cycle that deposits a conductor, and may never have been made. Formulas show which atoms are joined, and no multiple bonds.", "method": {"program": "Our DFT code, in Gaussian basis sets, with all electrons and scalar relativity (X2C), but for the values that are marked as in plane waves.", "search": "The learned potential OrbMol-v2 searched each species' shapes, conformers and spins. It also ranked the breaking of every bond outside a ring, and the usual eliminations, in which an atom or group moves through a ring of up to six to another that then leaves. It sought the saddles of up to six with low products. DFT followed the loss of each ligand from a metal, and what the potential found likeliest of the rest. Retro-ene steps, those that break two bonds of a ring, and most within one alkyl group weren't searched.", "structures": "The lowest few forms of each low spin, and the saddles, were relaxed in PBE0-D3(BJ), which also gave the harmonic vibrations. That used x2c-TZVPPall on C and H, and the energies' basis on other atoms.", "energies": "Single points on those structures, each with a search for lower electronic states, in x2c-TZVPPall (quadruple zeta from K on) with added diffuse functions, and with no counterpoise correction. Open shells are unrestricted, and so is a singlet where that lowers it. Each species has the spin that is lowest in ωB97M-V, which is the main method, and a saddle has the molecule's. ωB97M(2) is a double hybrid, which can fail badly for a partly filled d shell.", "CCSD(T)": "On restricted Hartree–Fock orbitals, in x2c-TZVPPall, plus MP2's change on going to x2c-QZVPPall with added diffuse functions. Hf to Hg instead have cc-pwCVTZ-PP and cc-pwCVQZ-PP, with core potentials. The valence is correlated, with any shells just under it. It isn't extrapolated to a complete basis.", "ωB97M-V in PySCF": "A repeat in a second code, PySCF, on the same structures, in def2-TZVPPD, which has core potentials beyond Kr and otherwise no relativity.", "plane_waves": "Four functionals that are used on metals' surfaces are shown for comparison, and enter no rate. They are PAW single points on the same structures and spins, with 10 Å or more between periodic images, and cutoffs centred on 510 or 570 eV. RPBE has no dispersion, and optB88-vdW is close kin to rev-vdW-DF2, so their agreement shows little.", "thermal_terms": "An ideal gas of rigid rotors with unscaled harmonic vibrations, in one conformer. The entropy of modes under about 100 cm⁻¹ is damped by Grimme's formula. All the methods share these terms, and the spin–orbit shift.", "charges_and_bond_orders": "Intrinsic charges come from our DFT code's own form of intrinsic atomic orbitals, and bond orders are Wiberg–Mayer indices in similar orbitals.", "rates": "A channel with a saddle has transition-state theory's rate, with no tunnelling. One without is a rough ceiling, as no path was calculated: the equilibrium constant, times the rate at which its products would rejoin at every collision of hard spheres 5 Å across. That ceiling and kT/h cap every channel. A barrier to rejoining, a change of spin or the need to line up can make the real rate lower by powers of ten. Each is then slowed to 100 Pa of N2 by Lindemann and Hinshelwood's formula, with strong collisions and harmonic states. They're forward rates alone, and an error of 10 kJ/mol changes one 8-fold at 300 °C. The shared entropies' error can be tenfold too, and isn't in the spread."}, "check_against_measurements": "On 36 measured main-group bond enthalpies (nearly all to H, halogens or alkyls, and none of them to Ga or In), ωB97M-V is off by a mean of 10 kJ/mol (3.1%), and passes the marks that were set beforehand. Those had too few cases like this molecule's fastest channel to check it. Against 5 measured rates of silanes' and aluminium alkyls' eliminations at high pressure, the rates were off by a mean factor of 18.1 in ωB97M-V, 19.8 in PBE0-D3(BJ) and 86.0 in r²SCAN-D4. As free-energy barriers, in ωB97M-V, 8 differences between them of over 0.2 eV (0.68 on average) were 29% off, and 100% had the right sign. So ωB97M-V missed our pass mark (tenfold, with differences under 50% off and 85% right in sign). No transition metal's rate was checked, nor the slowing at low pressure.", "searched": {"starts_of_the_molecule": 8, "channels_ranked_by_the_learned_potential": 1, "saddles_sought": 0, "saddles_that_it_found": 0}, "channels": [{"reaction": "Br2 → 2 Br", "how": "a covalent bond breaks", "products_less_the_molecule": {"enthalpy_at_298_K_kJ_per_mol": {"ωB97M-V": 173.9, "PBE0-D3(BJ)": 191.4, "r²SCAN-D4": 191.7, "ωB97M(2)": 183.0, "CCSD(T)": 178.9, "ωB97M-V in PySCF": 176.3}, "agreement": "They agree on its sign, and span 18 kJ/mol, or 10% of ωB97M-V's.", "the_same_in_plane_waves": {"rev-vdW-DF2": 208.9, "r²SCAN+rVV10": 195.3, "optB88-vdW": 203.2, "RPBE": 184.7}, "spin–orbit_shift_within_those_kJ_per_mol (only degenerate radicals' and atoms' first-order lowering)": -30.8, "PBE0-D3(BJ)_entropy_at_298_K_and_1_bar_J_per_mol_K": 105}, "ceiling_on_the_forward_rate_at_300_°C": {"log10_per_s_in_100_Pa_of_N2": {"ωB97M-V": -8.7, "PBE0-D3(BJ)": -10.3, "r²SCAN-D4": -10.4, "ωB97M(2)": -9.6, "CCSD(T)": -9.2}, "in_ωB97M-V": {"at_high_pressure": {"log10_per_s": -0.9, "Arrhenius_energy_kJ_per_mol": 173, "log10_of_the_prefactor_per_s": 14.9}, "log10_of_the_share_of_10_Pa_of_this_reactant_that_this_step_alone_would_split_at_equilibrium": -3.5}}}], "these_channels_together": {"conditions": "10 Pa of the vapour in 100 Pa of N2. In ωB97M-V at 300 °C the fastest is Br2 → 2 Br, which has only a ceiling. It's for single molecules, with no oligomer counted.", "fastest_of_them_at_300_°C": "the same in every method", "log10_of_the_ceiling_on_the_forward_rate_per_s": {"100 °C": {"ωB97M-V": -17.0, "PBE0-D3(BJ)": -19.5, "r²SCAN-D4": -19.5, "ωB97M(2)": -18.3, "CCSD(T)": -17.7}, "200 °C": {"ωB97M-V": -12.0, "PBE0-D3(BJ)": -13.9, "r²SCAN-D4": -14.0, "ωB97M(2)": -13.0, "CCSD(T)": -12.6}, "300 °C": {"ωB97M-V": -8.7, "PBE0-D3(BJ)": -10.3, "r²SCAN-D4": -10.4, "ωB97M(2)": -9.6, "CCSD(T)": -9.2}, "400 °C": {"ωB97M-V": -6.5, "PBE0-D3(BJ)": -7.8, "r²SCAN-D4": -7.9, "ωB97M(2)": -7.2, "CCSD(T)": -6.9}}, "spread_across_methods_in_powers_of_ten": {"100 °C": 2.5, "200 °C": 2.0, "300 °C": 1.6, "400 °C": 1.4}, "°C_at_which_the_ceiling_on_the_forward_rate_reaches_0.01_per_s": {"ωB97M-V": 750, "PBE0-D3(BJ)": "over 800", "r²SCAN-D4": "over 800", "ωB97M(2)": "over 800", "CCSD(T)": 780}, "°C_at_which_Br2 → 2 Br_alone_would_split_1%_of_10_Pa_of_its_reactant_at_equilibrium": {"ωB97M-V": 430, "PBE0-D3(BJ)": 500, "r²SCAN-D4": 500, "ωB97M(2)": 465, "CCSD(T)": 450}}, "species": [{"species": "Br2", "spin_in_ωB97M-V": "singlet", "in_PBE0-D3(BJ)": {"bond_lengths_Å": {"Br–Br": [2.28]}, "dipole_moment_D": 0.0, "highest_filled_level_eV": -8.07, "orbital_gap_eV": 4.53, "zero_point_energy_kJ_per_mol": 2.0, "entropy_at_298_K_J_per_mol_K": 245, "atoms_Å": "Br 0.000 0.000 0.000; Br 1.584 1.611 -0.278"}}, {"species": "Br", "spin_in_ωB97M-V": "doublet"}], "relaxed_again_in_plane_waves": {"method": "From the same search, relaxed in rev-vdW-DF2 with the spin held, and with vibrations by finite differences. Its entropy is harmonic, at 1 bar, with softer modes raised to 50 cm⁻¹.", "species": [{"species": "Br2", "in_rev-vdW-DF2": {"spin": "singlet", "entropy_at_298_K_J_per_mol_K": 246, "wavenumbers_cm⁻¹_(imaginary_as_negative)": "309"}}]}, "run_times": ["search over shapes, conformers and spins, with the learned potential OrbMol-v2 (2 atoms): 10 s on 4 vCPUs (Intel Xeon).", "rev-vdW-DF2 relaxations and vibrations in plane waves, in our DFT code (2 atoms): 65 s on 8 vCPUs (AMD EPYC).", "single points in four functionals in plane waves, in our DFT code, 3 runs (1 to 2 atoms): 38 to 257 s each on 8 vCPUs (AMD EPYC).", "PBE0-D3(BJ) relaxations and vibrations, in our DFT code, 2 runs (1 to 2 atoms): 6 to 19 s each on 4 vCPUs (AMD EPYC).", "single points in four functionals, with PBE0's charges and bond orders, in our DFT code, 2 runs (1 to 2 atoms): 5 to 23 s each on 4 vCPUs (AMD EPYC).", "survey of the ways to fall apart, with the learned potential OrbMol-v2 (2 atoms): 32 s on 4 vCPUs (Intel Xeon).", "CCSD(T) in a triple-zeta basis, and MP2 in a quadruple-zeta one, in our DFT code, 2 runs (1 to 2 atoms): 4 to 7 s each on 4 vCPUs (AMD EPYC)."]}